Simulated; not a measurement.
{"formula": "Ho5Tc2O12", "space_group": "C2/m", "property": "band gap", "method": {"name": "HSE06, without phonons or spin–orbit coupling", "program": "our DFT code", "known_error": "In our one test on a magnet of a 4d or 5d metal HSE06's gap was about 2 eV wider than the measured one, and in 44 magnetic insulators of 3d metals it missed by 0.7 eV on average."}, "notes": ["Whether the gap is direct is judged in the zone of the magnetic cell, which is twice as large as the crystal's primitive cell and folds its bands.", "Real 4f levels can lie within the gap, and absorb light below it.", "The remaining notes are on the crystal's structure and ground state.", "Ho is calculated as trivalent, with its 4f electrons held in the core, so their moment and levels are left out. Its PAW file is pslibrary's, regenerated with an added f projector that was set by agreement with VASP.", "r²SCAN can choose the wrong magnetic order, or give one to a crystal that really has none."], "caution": "Some of these results are doubtful; see the notes after them.", "values": {"band_gap_eV": 1.21, "gap_type": "indirect", "least_direct_gap_eV": 1.32}, "structure": {"cell": {"a": 12.27, "b": 5.638, "c": 7.389, "beta": 107.8}, "sites": [["Ho", "2a", 0, 0, 0], ["Ho", "4i", 0.3034, 0, 0.1415], ["Ho", "4i", 0.3133, 0, 0.6735], ["Tc", "4h", 0, 0.2213, 0.5], ["O", "4i", 0.0007, 0, 0.2973], ["O", "4i", 0.4989, 0, 0.321], ["O", "8j", 0.1538, 0.2518, 0.0738], ["O", "8j", 0.165, 0.253, 0.584]], "relaxed_in": "r²SCAN", "starting_structure": "a calculated one from the Alexandria database"}, "ground_state": {"method": "r²SCAN", "program": "our DFT code", "energy_above_hull_meV_per_atom": 0, "band_gap_eV": 0.15, "magnetic_order_without_4f_moments": "antiferromagnetic"}, "notes_on_the_results": {"notes": ["HSE06's state is the lower of two that were found with the d or f orbitals filled differently, by 6 meV per atom.", "HSE06 can hold up moments and open a false gap in a compound of a 4d or 5d metal that is really a metal, as many ruthenates and molybdates are."]}, "run_times": {"this_property": ["Our DFT code, HSE06 single point with band energies, 2 runs (38 atoms, 18 k-points, bands at 6 k-points, spin-polarised): 16 to 19 min each on 32 vCPUs (Intel Xeon).", "Our DFT code, PBEsol+U single point, 5 runs (38 atoms, 8 k-points, spin-polarised): 33 to 75 s each on 4 vCPUs (Intel Xeon), summing to 4.6 min.", "Our DFT code, PBEsol+U single point (38 atoms, 8 k-points, spin-polarised): 2.0 min on 16 vCPUs (Intel Xeon).", "Our DFT code, PBEsol+U search for the lowest filling of the orbitals (38 atoms, 8 k-points, spin-polarised, light settings): 10 min on 4 vCPUs (Intel Xeon).", "Together these used 20 vCPU-hours."]}}